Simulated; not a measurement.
{"formula": "TaSe2", "space_group": "P6_3mc", "property": "electric field gradients and quadrupole couplings", "method": {"name": "r²SCAN+rVV10", "program": "dft", "known_error": "In our tests on 74 crystals, none a known magnet or with a U, 83 quadrupole couplings lay typically 10% from the measured ones, but small ones can be far off, and in four salts with nearly degenerate d orbitals Fe's Mössbauer splittings were mostly 1.6 to 3 times too large."}, "notes": ["The gradients are for atoms at rest. Vzz is the tensor's principal value of largest size. A coupling is the size of eQVzz/h, for the isotope's tabulated quadrupole moment Q (Stone, IAEA, INDC(NDS)-0833, 2021). A site's number counts its element's sites in the structure's order.", "Spin–orbit coupling is left out, which can move the gradients at and beside Ta. In our tests it moved some heavy elements' by next to nothing, and Bi's in Bi₂Se₃ by over half.", "The gradients are those of the magnetic state, whose order, uneven filling of the orbitals or slight distortion can give a site a gradient or an asymmetry that the structure's symmetry forbids. Where it makes a site's atoms differ, the largest is given. An NQR line leaves out the hyperfine field of that order, which would split it.", "The remaining notes are on the crystal's structure and ground state.", "The magnetic orders were compared without spin–orbit coupling, which is strong on Ta, and can change which is lowest."], "caution": "Some of these results are doubtful; see the notes after them.", "structure": {"cell": {"a": 3.455, "c": 25.886}, "sites": [["Ta", "2b", "1/3", "2/3", 0], ["Ta", "2b", "1/3", "2/3", 0.2492], ["Se", "2a", 0, 0, 0.0642], ["Se", "2a", 0, 0, 0.4356], ["Se", "2b", "1/3", "2/3", 0.6849], ["Se", "2b", "1/3", "2/3", 0.8136]], "relaxed_in": "r²SCAN+rVV10", "starting_structure": "a calculated one from the Alexandria database"}, "values": {"sites": {"Ta1": {"Vzz_1e21_V_per_m2": -17.6, "asymmetry": 0.0, "Vzz_axis": "along c", "isotope": "181Ta", "quadrupole_coupling_size_MHz": 1351, "highest_NQR_line_MHz": 290}, "Ta2": {"Vzz_1e21_V_per_m2": -17.9, "asymmetry": 0.0, "Vzz_axis": "along c", "isotope": "181Ta", "quadrupole_coupling_size_MHz": 1369, "highest_NQR_line_MHz": 293}, "Se1": {"Vzz_1e21_V_per_m2": -5.46, "asymmetry": 0.0}, "Se2": {"Vzz_1e21_V_per_m2": -5.74, "asymmetry": 0.0}, "Se3": {"Vzz_1e21_V_per_m2": -5.63, "asymmetry": 0.0}, "Se4": {"Vzz_1e21_V_per_m2": -6.17, "asymmetry": 0.0}}}, "ground_state": {"method": "r²SCAN+rVV10", "program": "dft", "energy_above_hull_meV_per_atom": 0, "magnetic_order": "ferromagnetic", "kind_of_order_is_decided_in_this_method": false}, "notes_on_the_results": {"notes": ["By Löwdin's projections, Ta1's d orbitals hold 3.87 electrons, and dxy + dx²−y² − (dxz + dyz)/2 − dz² is −0.02, with z along the axis of Vzz; Ta2's d orbitals hold 3.87 electrons, and dxy + dx²−y² − (dxz + dyz)/2 − dz² is −0.01, with z along the axis of Vzz. These counts move charge from anions to cations, so they compare only between sites with like neighbours, and to about 0.03 electron. A positive imbalance makes Vzz more positive, but uneven p orbitals, which aren't counted, often outweigh it.", "At Se1, Se2, Se3 and Se4, a coarser mesh of k-points may change the gradient by up to a quarter, or by 0.04 × 10²¹ V/m² where it is small.", "The remaining notes are on the crystal's structure and ground state.", "The crystal's relaxation moved far from the starting structure.", "The crystal's relaxation began in space group C222_1 with 12 atoms in the primitive cell, and didn't keep that symmetry, though it ended within 0.03 Å of some that it had lacked.", "The magnetic order is undecided, since the lowest states are too close to rank with confidence. DFT often gives a metal weak moments that the real one lacks, so this one's may not be real."]}, "run_times": {"this_property": ["r²SCAN+rVV10 single point with electric field gradients, 2 runs (12 atoms, spin-polarised): 3.2 min (784 k-points) and 4.2 min (392 k-points) on 16 vCPUs.", "r²SCAN+rVV10 single point (12 atoms, 392 k-points, spin-polarised): 2.3 min on 16 vCPUs (AMD EPYC).", "Together these used 2.6 vCPU-hours."]}}